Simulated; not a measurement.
{"formula": "AgTiVO5", "space_group": "C2/c", "property": "band gap under pressure", "method": {"name": "r²SCAN, from cells of slightly less and more volume with the shape and atoms relaxed, at 0 K", "program": "dft", "known_error": "In our tests of r²SCAN on nine mostly stiff crystals without moments, the gap's dE/d ln V was on average 1.0 eV from the measured one and its dE/dP 7 meV per GPa, though a soft crystal's error per GPa can be many times that."}, "notes": ["The remaining notes are on the crystal's structure and ground state.", "r²SCAN puts Cu's and Ag's filled d levels too high, so such a compound's gap is typically 0.8 to 1.5 eV too narrow, and can close."], "caution": "Some of these results are doubtful; see the notes after them.", "structure": {"cell": {"a": 6.849, "b": 8.91, "c": 7.201, "beta": 113.61}, "sites": [["Ag", "4e", 0, 0.3223, 0.25], ["Ti", "4a", 0, 0, 0], ["V", "4e", 0, 0.6787, 0.25], ["O", "4e", 0, 0.061, 0.25], ["O", "8f", 0.0977, 0.2067, 0.6161], ["O", "8f", 0.1994, 0.4328, 0.9123]], "relaxed_in": "r²SCAN", "starting_structure": "a calculated one from the Alexandria database"}, "values": {"gap_slope_with_pressure_meV_per_GPa": null, "gap_slope_with_log_volume_eV": null, "least_direct_gap_slope_with_log_volume_eV": null, "hydrostatic_bulk_modulus_GPa": 69.0}, "ground_state": {"method": "r²SCAN", "program": "dft", "energy_above_hull_meV_per_atom": 27, "band_gap_eV": 1.61, "magnetic_order": "none"}, "notes_on_the_results": {"notes": ["With 2% less and more volume (steps of 0.02 in ln V), and the shape and atoms relaxed, the pressure changes by +1.53 and −1.23 GPa, which is a bulk modulus of 69.0 GPa. Each 1% of volume changes a by 0.90%, b by −0.10% and c by 0.36%, and the angles too.", "The r²SCAN gap changes by −52 meV when squeezed and by +14 meV when stretched. Those make no single slope. The squeezed side alone gives a dE/d ln V of 2.60 eV and the stretched side 0.69, and neither counts as a result.", "The least direct gap changes by −55 meV when squeezed and by +45 meV when stretched. Those make no single slope. The squeezed side alone gives a dE/d ln V of 2.77 eV and the stretched side 2.23, and neither counts as a result.", "Its elastic constants didn't settle whether the structure is mechanically stable, and these results are for it with its symmetry kept."]}, "run_times": {"this_property": ["r²SCAN relaxation in a fixed cell, 9 runs (16 atoms, 245 k-points): from 10 s (1 step) to 30 s (5 steps) on 16 vCPUs (AMD EPYC), summing to 3.2 min.", "r²SCAN single point with band energies (16 atoms, 48 k-points, bands at 57 k-points): 15 s on 4 vCPUs (AMD EPYC).", "r²SCAN single point with band energies, 2 runs (16 atoms, 48 k-points): 6 s (bands at 61 k-points) and 7 s (bands at 62 k-points) on 16 vCPUs.", "Together these used 56 vCPU-minutes."]}}